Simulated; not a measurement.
{"reaction": "Nb(SiMe3)F4 → NbF4 + SiMe3", "what": "Loss of SiMe3 from tetrafluoro(trimethylsilyl)niobium as a radical, in the gas", "ligands": {"SiMe3": "trimethylsilyl"}, "about": "Each species is calculated as one uncharged molecule in vacuum, in its lowest form found, whatever its form in a real solid, liquid or vapour. Molecules are chosen to fill series, and some have never been made.", "series": ["Loss of X from NbF4X as a radical, in the gas"], "method": {"program": "The DFT code, in Gaussian basis sets, with all electrons and scalar relativity (X2C).", "structures": "Shapes, conformers and spins were searched with the learned potential OrbMol-v2. The lowest few of each spin were then relaxed in PBE0-D3(BJ), which also gave the harmonic vibrations. That used x2c-TZVPPall on C and H, and the energies' basis on other atoms.", "energies": "Single points on those structures, each with a search for lower electronic states, in x2c-TZVPPall (quadruple zeta from K on) with added diffuse functions, and with no counterpoise correction. Open shells are unrestricted, and so is a singlet where that lowers it. Each species has the spin that is lowest in ωB97M-V, which is the main method. ωB97M(2) is a double hybrid. Its second-order term can fail badly for a partly filled d shell, above all in the first row.", "CCSD(T)": "On restricted Hartree–Fock orbitals, in x2c-TZVPPall, plus MP2's change on going to x2c-QZVPPall with added diffuse functions. Hf to Hg instead have cc-pwCVTZ-PP and cc-pwCVQZ-PP, with core potentials. The valence is correlated, with any shells just under it, and the rest is frozen. It isn't extrapolated to a complete basis.", "thermal_terms": "An ideal gas at 1 bar, of rigid rotors with PBE0-D3(BJ)'s unscaled harmonic vibrations. The entropy of modes under about 100 cm⁻¹ is damped by Grimme's formula. Only one conformer counts, so entropies and free energies of floppy molecules are rough. All the methods share these terms, and the spin–orbit shift.", "charges_and_bond_orders": "Intrinsic charges and spin populations come from the DFT code's own form of intrinsic atomic orbitals, and bond orders are Wiberg–Mayer indices in similar orbitals.", "spin_orbit_coupling": "Its shift is that of self-consistent two-component PBE0, in a triple-zeta basis with spin–orbit core potentials on heavy atoms. A light degenerate radical has its first-order lowering instead, and a free F, Cl or Br atom has its hydride's shift plus that lowering (an atom's from the DFT code's built-in PBE atom)."}, "check_against_measurements": "This reaction counts as unchecked, as the check had too few cases like it. On 30 measured transition metals' bond enthalpies (nearly all to F, Cl or methyl, and none of them to Zr or Hf), ωB97M-V is off by a mean of 18 kJ/mol (4.8%), and passes the marks that were set beforehand.", "check_of_the_search": "Of 139 random reactions that were searched again, with 2.5 times the effort and other random starts, 0 of 263 species and 2 of 32 saddles came out over 4 kJ/mol lower. The largest fall in a barrier was 41 kJ/mol (13%). The reaction enthalpies moved by a mean of 0.1 kJ/mol (0.04%). That leaves out 1 whose repeat hadn't ended.", "products_less_reactants": {"enthalpy_at_298_K_kJ_per_mol": {"ωB97M-V": 196.3, "PBE0-D3(BJ)": 188.3, "r²SCAN-D4": 192.9, "ωB97M(2)": 200.3, "CCSD(T)": 202.2}, "agreement": "The 5 values agree on its sign. They span 14 kJ/mol, or 7% of ωB97M-V's.", "its_parts_kJ_per_mol": {"ωB97M-V electronic energy": 203.5, "spin–orbit shift": -0.1, "PBE0-D3(BJ) zero-point energy": -6.8, "heating to 298 K": -0.3}, "PBE0-D3(BJ)_entropy_at_298_K_J_per_mol_K": 171, "ωB97M-V_Gibbs_energy_at_1_bar_kJ_per_mol": {"298 K": 146, "500 K": 109, "700 K": 73}, "D3(BJ)_dispersion's_part_of_PBE0's_value_kJ_per_mol": 15.1}, "the_broken_bond_in_PBE0-D3(BJ)": {"ligand": "SiMe3", "distances_Å": {"Nb–Si": 2.654}, "bond_order": 0.82, "relaxed_force_constant_N_per_m": 124, "ligand's_intrinsic_charge_e": 0.07, "ligand's_Bader_charge_e": 0.19, "electronic_energy_to_part_the_unrelaxed_fragments_kJ_per_mol": 228, "their_relaxation_afterwards_kJ_per_mol": {"the rest": -32, "the ligand": -1}}, "ceilings_on_the_rate": {"method": "A rough ceiling, as no path was searched: the equilibrium constant, times the rate at which the two products would rejoin if every collision of hard spheres 5 Å across did so, and at most kT/h. A barrier to rejoining, a change of spin or the need to line up makes the real rate lower, perhaps by powers of ten. It's the forward rate alone, in the high-pressure limit, so a small molecule at a reactor's pressure can be far slower, and a surface far faster. The rates aren't checked against measurements, and an error of 10 kJ/mol changes one 8-fold at 300 °C. The methods share their entropies, whose error can be tenfold too, and isn't in the spread.", "200 °C": {"log10_of_the_rate_per_s": {"ωB97M-V": -2.9, "PBE0-D3(BJ)": -2.0, "r²SCAN-D4": -2.5, "ωB97M(2)": -3.3, "CCSD(T)": -3.5}, "spread_across_methods_in_powers_of_ten": 1.5, "in_ωB97M-V": {"set_by": "the products' parting", "ΔH_kJ_per_mol": 194, "log10_of_the_prefactor_of_exp(−ΔH/RT)_per_s": 18.5}}, "300 °C": {"log10_of_the_rate_per_s": {"ωB97M-V": 0.9, "PBE0-D3(BJ)": 1.7, "r²SCAN-D4": 1.2, "ωB97M(2)": 0.6, "CCSD(T)": 0.4}, "spread_across_methods_in_powers_of_ten": 1.3, "in_ωB97M-V": {"set_by": "the products' parting", "ΔH_kJ_per_mol": 192, "log10_of_the_prefactor_of_exp(−ΔH/RT)_per_s": 18.5}}, "400 °C": {"log10_of_the_rate_per_s": {"ωB97M-V": 3.6, "PBE0-D3(BJ)": 4.2, "r²SCAN-D4": 3.8, "ωB97M(2)": 3.3, "CCSD(T)": 3.1}, "spread_across_methods_in_powers_of_ten": 1.1, "in_ωB97M-V": {"set_by": "the products' parting", "ΔH_kJ_per_mol": 191, "log10_of_the_prefactor_of_exp(−ΔH/RT)_per_s": 18.4}}}, "species": [{"species": "Nb(SiMe3)F4", "name": "tetrafluoro(trimethylsilyl)niobium", "formula": "C3H9F4NbSi", "spin": "singlet", "starts_relaxed": {"by the learned potential": 24, "by DFT, until clearly higher": 2}, "in_PBE0-D3(BJ)": {"bonds_to_the_centre": [{"ligand": "SiMe3", "count": 1, "distances_Å": {"Nb–Si": 2.654}, "bond_order": 0.82, "relaxed_force_constant_N_per_m": 124, "ligand's_intrinsic_charge_e": 0.07}, {"ligand": "F", "count": 2, "distances_Å": {"Nb–F": 1.87}, "bond_order": 0.81, "relaxed_force_constant_N_per_m": 409, "ligand's_intrinsic_charge_e": -0.47}, {"ligand": "F", "count": 2, "distances_Å": {"Nb–F": 1.845}, "bond_order": 0.85, "relaxed_force_constant_N_per_m": 446, "ligand's_intrinsic_charge_e": -0.45}], "angles_degrees": {"F–Nb–F": [93, 94, 133, 162], "F–Nb–Si": [79, 83, 113, 114]}, "centre's_charge_e": {"intrinsic": 1.79, "Bader": 2.44}, "dipole_moment_D": 2.2, "highest_filled_level_eV": -7.28, "orbital_gap_eV": 4.79, "zero_point_energy_kJ_per_mol": 315.8, "entropy_at_298_K_J_per_mol_K": 503, "strongest_harmonic_infrared_bands_[cm⁻¹,km/mol]": [[677, 207], [692, 137], [720, 209], [863, 326], [1269, 57]], "atoms_Å": "Nb 0.000 0.000 0.000; C -1.242 -3.277 0.855; Si -1.952 -1.797 -0.053; C -3.497 -1.162 0.788; C -2.278 -2.201 -1.853; H -1.025 -3.045 1.899; H -0.324 -3.626 0.381; H -1.967 -4.096 0.839; H -3.298 -0.892 1.826; H -3.886 -0.277 0.282; H -4.273 -1.932 0.773; H -2.663 -1.337 -2.397; H -1.368 -2.542 -2.348; H -3.026 -2.997 -1.920; F -1.192 0.934 1.099; F 0.770 -1.329 -1.076; F -0.084 1.236 -1.368; F 1.210 -0.269 1.368"}}, {"species": "NbF4", "name": "niobium tetrafluoride", "formula": "F4Nb", "spin": "doublet", "⟨S²⟩_in_ωB97M-V": 0.751, "starts_relaxed": {"by the learned potential": 16, "by DFT, until clearly higher": 6}, "in_PBE0-D3(BJ)": {"bonds_to_the_centre": [{"ligand": "F", "count": 4, "distances_Å": {"Nb–F": 1.856}, "bond_order": 0.85, "relaxed_force_constant_N_per_m": 442, "ligand's_intrinsic_charge_e": -0.47}], "angles_degrees": {"F–Nb–F": [100, 130]}, "centre's_charge_e": {"intrinsic": 1.89, "Bader": 2.62}, "centre's_intrinsic_spin_population": 0.93, "dipole_moment_D": 0.0, "highest_filled_level_eV": -6.53, "orbital_gap_eV": 3.97, "zero_point_energy_kJ_per_mol": 21.6, "entropy_at_298_K_J_per_mol_K": 336, "strongest_harmonic_infrared_bands_[cm⁻¹,km/mol]": [[164, 59], [657, 118], [711, 485]], "atoms_Å": "Nb 0.000 0.000 0.000; F 0.040 1.350 -1.274; F -0.853 -0.076 1.647; F 1.773 0.017 0.551; F -0.960 -1.292 -0.924"}}, {"species": "SiMe3", "name": "trimethylsilyl radical", "formula": "C3H9Si", "smiles": "C[Si](C)C", "spin": "doublet", "⟨S²⟩_in_ωB97M-V": 0.751}], "run_times": ["search over shapes, conformers and spins, with the learned potential OrbMol-v2, 3 runs (5 to 18 atoms): 16 to 76 s each on 4 vCPUs (AMD EPYC).", "PBE0-D3(BJ) relaxations and vibrations, in the DFT code (18 atoms): 493 s on 8 vCPUs (AMD EPYC).", "single points in four functionals, with PBE0's charges and bond orders, in the DFT code (18 atoms): 321 s on 8 vCPUs (AMD EPYC).", "PBE0-D3(BJ) relaxations and vibrations, in the DFT code, 2 runs (5 to 13 atoms): 36 to 573 s each on 4 vCPUs (AMD EPYC).", "single points in four functionals, with PBE0's charges and bond orders, in the DFT code, 2 runs (5 to 13 atoms): 38 to 49 s each on 4 vCPUs (AMD EPYC).", "PBE0 single points without and with spin–orbit coupling, in the DFT code (18 atoms): 28 s on 8 vCPUs (AMD EPYC).", "CCSD(T) in a triple-zeta basis, and MP2 in a quadruple-zeta one, in the DFT code (18 atoms): 497 s on 32 vCPUs (AMD EPYC).", "PBE0 single points without and with spin–orbit coupling, in the DFT code, 2 runs (5 to 13 atoms): 21 to 22 s each on 4 vCPUs (AMD EPYC).", "CCSD(T) in a triple-zeta basis, and MP2 in a quadruple-zeta one, in the DFT code (5 atoms): 115 s on 8 vCPUs (AMD EPYC).", "CCSD(T) in a triple-zeta basis, and MP2 in a quadruple-zeta one, in the DFT code (13 atoms): 49 s on 16 vCPUs (AMD EPYC).", "PBE0-D3(BJ) single points of the two unrelaxed fragments, in the DFT code (5 atoms): 13 s on 4 vCPUs (AMD EPYC)."]}